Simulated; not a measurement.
{"material": "amorphous SiO₂/largely crystalline HfO₂ with an oxide layer of 75% Ta and 25% Ce", "family": "dipole layers between amorphous silica and largely crystalline hafnia", "design": {"dopant": "Ce", "codopant": "Ta", "share": 75}, "added_cations_1e14_per_cm2": {"Ce": 1.81, "Ta": 5.44}, "method": "Learned potentials made this structure. NEP89 quenched the two films, and PET-MAD relaxed them, and then, with every mass set to 25 u, melted the middle of the stack at 5000 K, held it at 3200 K for 4.5 ps, cooled it to 1400 K in 9 ps and then to 100 K, and relaxed it. r²SCAN at 500 eV (PAW, Γ point, dipole correction) then relaxed it for up to 12 steps, towards 0.12 eV/Å. Atoms tagged 0 stayed where the potentials put them, and those tagged 2 moved as one body. The undoped stacks' and crystalline oxides' values were calculated beforehand in the DFT code, with the same PAW files. A threshold shift is the vacuum step of a blank, which is the same stack with a layer of HfO₂, less this stack's.", "check_against_measurements": "This method missed its check: for six elements, differences between mean shifts were 0.32 V off, where 0.25 was allowed and predicting no change gives 0.44. That supports a large change's direction, and not its size. The other quantities are unchecked. No measured shift was compared for Ce.", "limits": "There is no silicon channel, gate metal or fixed charge, and the layer was put at the interface by hand. The potentials have no explicit long-range electrostatics. PET-MAD's energies favour large dipoles more than r²SCAN's do, so it probably exaggerates differences between layers. The slab's free faces can set its gap. The melt's height is fixed by an assumed volume for each oxide, which the added thickness mostly repeats.", "note": "This is one small glass. Its step scatters from glass to glass by 0.6 to 1.2 V, depending on the layer, so only the mean of many is a prediction. A state's shares are as the DFT code divides it among the atoms, and another division would give other shares.", "zero_of_the_shifts": "The blank only adds HfO₂ to HfO₂, which should shift nothing, yet its vacuum step lies 0.26 ± 0.05 V from that of the stack with no layer, for an unknown cause. So the zero of these shifts is unsure by about that much, and those from the blank were mostly more negative than the measured ones.", "threshold_shift_of_all_cells_V": {"mean": -0.377, "standard_error": 0.063, "cells": 125, "mean_from_the_stack_with_no_layer": -0.113}, "r2SCAN": {"vacuum_step_hafnia_less_silica_eV": -0.71, "slab_gap_eV": 1.485, "highest_filled_state_shares": {"O": 0.94, "Si": 0.01, "Hf": 0.03, "Ta": 0.01, "Ce": 0.0}, "lowest_empty_state_shares": {"O": 0.03, "Si": 0.0, "Hf": 0.0, "Ta": 0.0, "Ce": 0.97}, "threshold_shift_V": -0.708, "largest_force_left_eV_per_angstrom": 0.059, "dopants": {"Ce": {"effective_coordination_number": 3.51, "oxygen_bond_angstrom": 2.129, "share_of_its_oxygens_on_Si": 0.5, "share_of_its_oxygens_on_Hf": 0.5}, "Ta": {"effective_coordination_number": 5.76, "oxygen_bond_angstrom": 1.98, "share_of_its_oxygens_on_Si": 0.21, "share_of_its_oxygens_on_Hf": 0.76}}, "Si_O_Si_bridges": 37, "oxygens_on_one_Si": 22, "O_O_bonds": 0}, "structure_from_the_learned_potentials": {"cell_angstrom": [10.5, 10.5, 30.0], "elements": "O O O O O O Si O O O O O Si Si O O Si O O Si O O Si Si O O O Si O Si Si O O O O O Si O O O Si O O Si Si Si O Si Si Si Si Si O O Si Si O O O O O Si O O Si O O O O O O O Hf O Hf Hf O Hf Hf Hf O Hf O O O O O O O Hf Hf O Hf Hf O O O O Hf O O O Hf O O O O Hf O O O O O Hf O O O Hf Hf Hf O Hf O O O Hf Hf O O O O O O O O O O Hf Hf O O O Hf O O O O O O O O Ta Ta O Ta O O O O O Ta Ta O O Ce Ce O O O O Ta", "tags": "110111010000111101000011111101010110011010100010111110011111100110000001211121212222122121212111212211212112111221112111122221221122122221211122111111111111111111111111111", "positions_angstrom": [[7.591, 3.893, 13.968], [6.239, 0.184, 15.289], [5.738, 10.232, 6.395], [7.655, 6.394, 13.106], [8.61, 0.953, 17.542], [2.505, 2.511, 12.987], [6.43, 6.566, 7.624], [2.041, 5.122, 12.132], [1.25, 0.537, 7.508], [0.655, 1.933, 5.388], [3.642, 8.702, 6.834], [6.142, 5.999, 9.145], [3.688, 2.213, 14.089], [5.186, 6.908, 10.116], [10.07, 1.212, 9.13], [2.175, 7.187, 15.074], [0.728, 7.141, 8.024], [2.227, 1.764, 9.592], [9.621, 7.134, 5.478], [8.644, 1.46, 8.363], [10.139, 5.967, 7.782], [3.02, 0.403, 5.715], [3.256, 6.187, 12.114], [8.203, 7.79, 13.669], [5.187, 2.735, 13.689], [10.287, 3.128, 11.176], [8.425, 8.996, 12.512], [10.324, 1.025, 14.539], [0.461, 9.756, 5.283], [3.793, 7.205, 14.903], [0.999, 1.764, 8.545], [4.476, 5.85, 11.111], [2.16, 6.698, 7.372], [1.066, 7.371, 9.571], [7.974, 1.771, 12.016], [4.944, 6.432, 6.909], [1.363, 0.512, 5.892], [7.991, 2.43, 9.518], [9.941, 7.69, 13.734], [7.773, 0.113, 8.137], [3.307, 0.513, 9.708], [8.379, 9.39, 5.966], [5.882, 8.221, 10.748], [7.14, 9.61, 7.023], [4.124, 10.233, 6.773], [3.674, 7.267, 7.544], [3.742, 0.633, 14.406], [10.28, 2.947, 6.373], [1.692, 8.4, 10.643], [10.041, 7.578, 17.482], [10.074, 9.059, 12.752], [8.65, 2.878, 11.005], [8.055, 4.351, 11.407], [0.056, 8.493, 7.429], [9.87, 8.713, 5.976], [4.672, 10.208, 15.349], [0.175, 10.258, 13.574], [0.348, 8.908, 11.392], [4.029, 6.339, 13.53], [6.145, 0.208, 12.883], [10.278, 9.829, 19.062], [9.252, 5.818, 6.426], [8.962, 2.128, 6.911], [2.613, 7.643, 11.729], [8.293, 4.894, 12.92], [9.746, 4.379, 5.782], [3.961, 7.389, 9.139], [6.796, 8.162, 7.687], [7.65, 5.815, 6.831], [4.055, 0.388, 8.266], [0.745, 3.134, 7.688], [2.429, 9.68, 10.015], [5.083, 6.682, 23.187], [3.48, 3.038, 15.496], [1.612, 2.935, 16.52], [10.273, 8.108, 20.367], [5.082, 2.798, 24.66], [7.878, 9.841, 16.335], [3.332, 4.094, 24.29], [7.011, 1.796, 13.944], [1.583, 2.799, 24.663], [6.834, 9.346, 24.288], [10.333, 0.316, 22.902], [6.832, 2.845, 22.706], [6.726, 1.211, 19.496], [5.085, 8.051, 24.658], [5.082, 10.491, 24.712], [8.931, 7.363, 18.663], [3.331, 2.844, 22.706], [3.261, 8.317, 20.545], [3.333, 9.345, 24.288], [8.35, 3.107, 19.102], [6.83, 4.095, 24.29], [8.391, 3.045, 17.063], [5.189, 9.45, 20.294], [7.655, 4.897, 17.35], [3.333, 0.317, 22.898], [4.903, 4.539, 17.695], [8.581, 6.681, 23.188], [10.336, 8.095, 22.702], [1.854, 1.606, 18.094], [8.499, 1.688, 21.151], [10.333, 9.342, 24.289], [1.494, 3.878, 20.574], [3.334, 5.567, 22.901], [4.344, 10.404, 16.926], [10.163, 3.382, 16.516], [1.582, 6.681, 23.186], [6.23, 4.503, 19.949], [8.518, 6.951, 21.043], [8.352, 9.515, 20.5], [8.583, 8.05, 24.659], [8.582, 10.492, 24.717], [8.154, 5.474, 19.258], [3.427, 7.011, 18.952], [8.719, 0.817, 14.94], [10.334, 2.842, 22.708], [6.782, 8.17, 20.578], [10.059, 3.382, 20.637], [1.69, 5.538, 19.279], [7.561, 8.286, 15.007], [5.084, 1.432, 23.188], [3.334, 8.094, 22.704], [1.582, 5.24, 24.713], [5.082, 5.241, 24.715], [0.575, 6.099, 14.764], [1.583, 1.431, 23.19], [8.584, 2.8, 24.663], [9.645, 8.906, 16.67], [8.34, 4.291, 21.176], [8.579, 5.241, 24.716], [6.831, 5.567, 22.9], [1.553, 6.857, 21.006], [6.836, 8.095, 22.703], [1.582, 8.049, 24.657], [6.835, 0.319, 22.9], [1.584, 10.49, 24.716], [3.335, 2.824, 20.503], [10.332, 4.095, 24.292], [5.158, 2.203, 21.219], [5.022, 6.99, 21.073], [4.263, 1.83, 18.964], [8.585, 1.432, 23.191], [10.33, 5.567, 22.902], [1.333, 4.282, 14.627], [10.154, 5.086, 19.419], [9.914, 5.067, 13.199], [10.277, 2.339, 13.605], [0.969, 1.19, 15.605], [6.502, 6.874, 19.026], [6.745, 2.636, 15.95], [5.037, 0.153, 18.679], [4.902, 5.764, 19.062], [6.7, 9.694, 17.977], [1.432, 0.358, 19.41], [3.15, 9.895, 19.126], [4.383, 8.702, 14.853], [1.963, 1.362, 20.975], [4.688, 6.372, 15.951], [1.444, 9.306, 20.793], [6.909, 2.885, 20.672], [0.924, 3.591, 12.764], [10.329, 1.631, 19.635], [0.824, 7.451, 18.541], [6.463, 10.314, 11.062], [5.536, 4.424, 15.674], [3.637, 4.765, 20.089], [10.14, 6.357, 16.417], [4.515, 0.707, 10.73], [2.008, 4.554, 17.647], [8.673, 0.603, 19.416]]}, "structure_after_r2SCAN": {"cell_angstrom": [10.5, 10.5, 30.0], "elements": "O O O O O O Si O O O O O Si Si O O Si O O Si O O Si Si O O O Si O Si Si O O O O O Si O O O Si O O Si Si Si O Si Si Si Si Si O O Si Si O O O O O Si O O Si O O O O O O O Hf O Hf Hf O Hf Hf Hf O Hf O O O O O O O Hf Hf O Hf Hf O O O O Hf O O O Hf O O O O Hf O O O O O Hf O O O Hf Hf Hf O Hf O O O Hf Hf O O O O O O O O O O Hf Hf O O O Hf O O O O O O O O Ta Ta O Ta O O O O O Ta Ta O O Ce Ce O O O O Ta", "tags": "110111010000111101000011111101010110011010100010111110011111100110000001211121212222122121212111212211212112111221112111122221221122122221211122111111111111111111111111111", "positions_angstrom": [[7.248, 3.884, 13.943], [5.772, 0.187, 15.384], [5.738, 10.232, 6.395], [7.372, 6.395, 13.079], [8.074, 0.892, 17.618], [2.165, 2.492, 13.074], [6.43, 6.566, 7.624], [1.815, 5.074, 12.153], [1.25, 0.537, 7.508], [0.655, 1.933, 5.388], [3.642, 8.702, 6.834], [6.142, 5.999, 9.145], [3.313, 2.175, 14.197], [5.117, 6.82, 10.145], [10.065, 1.22, 9.128], [1.84, 7.102, 15.067], [0.728, 7.141, 8.024], [2.217, 1.754, 9.591], [9.621, 7.134, 5.478], [8.644, 1.46, 8.363], [10.139, 5.967, 7.782], [3.02, 0.403, 5.715], [3.065, 6.109, 12.104], [7.909, 7.802, 13.625], [4.809, 2.684, 13.785], [10.029, 3.105, 11.24], [8.222, 8.951, 12.422], [9.928, 1.009, 14.586], [0.461, 9.756, 5.283], [3.458, 7.149, 14.898], [0.999, 1.764, 8.545], [4.312, 5.777, 11.104], [2.16, 6.698, 7.372], [0.989, 7.371, 9.583], [7.671, 1.767, 12.002], [4.944, 6.432, 6.909], [1.363, 0.512, 5.892], [7.925, 2.41, 9.489], [9.642, 7.688, 13.777], [7.773, 0.113, 8.137], [3.245, 0.466, 9.693], [8.379, 9.39, 5.966], [5.806, 8.103, 10.843], [7.14, 9.61, 7.023], [4.124, 10.233, 6.773], [3.674, 7.267, 7.544], [3.317, 0.584, 14.448], [10.28, 2.947, 6.373], [1.583, 8.394, 10.674], [9.46, 7.45, 17.577], [9.856, 9.026, 12.768], [8.406, 2.866, 11.025], [7.787, 4.338, 11.4], [0.056, 8.493, 7.429], [9.87, 8.713, 5.976], [4.23, 10.149, 15.395], [-0.179, 10.266, 13.605], [0.253, 8.87, 11.481], [3.774, 6.251, 13.559], [5.957, 0.153, 12.956], [9.637, 9.699, 19.16], [9.252, 5.818, 6.426], [8.962, 2.128, 6.911], [2.512, 7.602, 11.719], [7.983, 4.884, 12.921], [9.746, 4.379, 5.782], [3.961, 7.389, 9.139], [6.796, 8.162, 7.687], [7.65, 5.815, 6.831], [4.055, 0.388, 8.266], [0.745, 3.134, 7.688], [2.312, 9.663, 10.0], [4.412, 6.555, 23.297], [3.066, 2.956, 15.617], [1.159, 2.862, 16.637], [9.631, 7.987, 20.465], [4.411, 2.671, 24.77], [7.394, 9.813, 16.385], [2.661, 3.967, 24.4], [6.662, 1.814, 13.971], [0.912, 2.671, 24.773], [6.163, 9.218, 24.398], [9.662, 0.188, 23.012], [6.161, 2.717, 22.816], [6.083, 1.101, 19.573], [4.414, 7.923, 24.768], [4.411, 10.363, 24.822], [8.318, 7.204, 18.72], [2.66, 2.716, 22.815], [2.612, 8.207, 20.641], [2.662, 9.217, 24.398], [7.726, 2.98, 19.217], [6.159, 3.967, 24.4], [7.944, 2.97, 17.183], [4.568, 9.321, 20.347], [7.083, 4.787, 17.441], [2.662, 0.189, 23.008], [4.29, 4.519, 17.764], [7.91, 6.553, 23.298], [9.665, 7.967, 22.812], [1.241, 1.568, 18.268], [7.826, 1.542, 21.253], [9.662, 9.215, 24.399], [0.847, 3.723, 20.677], [2.663, 5.44, 23.011], [3.809, 10.245, 16.965], [9.708, 3.311, 16.609], [0.911, 6.553, 23.296], [5.597, 4.36, 20.03], [7.863, 6.819, 21.132], [7.693, 9.377, 20.584], [7.912, 7.922, 24.769], [7.911, 10.364, 24.827], [7.52, 5.356, 19.388], [2.782, 6.896, 19.074], [8.322, 0.791, 14.978], [9.663, 2.715, 22.818], [6.135, 8.037, 20.711], [9.403, 3.24, 20.753], [1.05, 5.398, 19.42], [7.192, 8.363, 14.893], [4.413, 1.304, 23.297], [2.663, 7.966, 22.813], [0.911, 5.113, 24.823], [4.411, 5.113, 24.825], [0.198, 6.066, 14.848], [0.912, 1.303, 23.3], [7.913, 2.672, 24.773], [9.084, 8.798, 16.789], [7.691, 4.159, 21.297], [7.908, 5.113, 24.826], [6.16, 5.439, 23.01], [0.9, 6.736, 21.118], [6.165, 7.968, 22.812], [0.911, 7.921, 24.767], [6.164, 0.191, 23.01], [0.913, 10.362, 24.825], [2.678, 2.664, 20.583], [9.661, 3.967, 24.402], [4.494, 2.054, 21.313], [4.359, 6.868, 21.183], [3.664, 1.702, 19.021], [7.914, 1.304, 23.301], [9.659, 5.439, 23.012], [0.958, 4.255, 14.717], [9.516, 4.936, 19.524], [9.602, 5.061, 13.23], [9.938, 2.336, 13.669], [0.533, 1.13, 15.706], [5.87, 6.748, 19.156], [6.387, 2.622, 15.963], [4.435, 0.03, 18.746], [4.253, 5.65, 19.204], [6.194, 9.65, 18.037], [0.786, 0.237, 19.513], [2.515, 9.781, 19.205], [4.008, 8.658, 14.814], [1.326, 1.209, 21.09], [4.344, 6.374, 16.0], [0.799, 9.182, 20.887], [6.251, 2.752, 20.78], [0.618, 3.588, 12.839], [9.673, 1.476, 19.775], [0.206, 7.328, 18.675], [6.318, 10.224, 11.141], [5.138, 4.399, 15.816], [3.003, 4.607, 20.206], [9.676, 6.292, 16.456], [4.412, 0.623, 10.762], [1.455, 4.482, 17.768], [8.008, 0.465, 19.498]]}, "run_times": ["melt and quench of 2 cells with the learned potential PET-MAD, 64 runs (171 atoms): 2,213 to 5,624 s each on 4 vCPUs (AMD EPYC, Intel Xeon).", "r²SCAN relaxation, 128 runs (171 atoms): 453 to 12,162 s each on 16 vCPUs (AMD EPYC, Intel Xeon).", "HSE06 single point, 4 runs (171 atoms): 829 to 1,451 s each on 16 vCPUs (Intel Xeon)."]}